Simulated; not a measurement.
{"formula": "CoNi3", "space_group": "P6_3/mmc", "property": "plasma frequency and Fermi velocity", "method": {"name": "r²SCAN", "program": "The DFT code and BoltzTraP2 26.3.1", "known_error": "In our tests on 28 metals, its plasma frequencies missed the measured ones by 13% in the median and were mostly too high, most of all in the magnets Fe and FeSn, at 1.7 and 2.6 times the measured."}, "notes": ["BoltzTraP2 interpolated the bands from 480 irreducible k-points. The sums over the Fermi surface are at 300 K, without spin–orbit coupling. The plasma frequency is Drude's, unscreened. All electrons are taken to have one mean free path λ, which isn't calculated. Correlations that make electrons heavier are left out.", "These are the figures of the magnetic order that is given, and can change much with that order.", "The remaining notes are on the crystal's structure and ground state.", "r²SCAN puts the magnetic metals Cr, Fe and Co too low in energy beside many of their compounds, so one that has been made can seem unstable, most of all where that element is among its competing phases.", "r²SCAN can give a metal moments that are too large, or that the real one lacks, and can choose the wrong order."], "values": {"plasma_frequency_eV": 6.45, "rms_fermi_velocity_1e5_m_per_s": 3.62, "resistivity_times_mean_free_path_1e-16_ohm_m2": 6.79, "lowest_plasma_frequency_eV": 5.96, "highest_plasma_frequency_eV": 6.69, "resistivity_times_mean_free_path_along_best_axis_1e-16_ohm_m2": 6.51, "resistivity_times_mean_free_path_along_worst_axis_1e-16_ohm_m2": 7.41, "spin_polarisation_of_current_percent": 66}, "structure": {"cell": {"a": 4.922, "c": 4.039}, "sites": [["Co", "2c", "1/3", "2/3", 0.25], ["Ni", "6h", 0.8331, 0.6662, 0.25]], "relaxed_in": "r²SCAN", "starting_structure": "a calculated one from the Alexandria database"}, "ground_state": {"method": "r²SCAN", "program": "dft", "energy_above_hull_meV_per_atom": 37, "magnetic_order": "ferromagnetic"}, "notes_on_the_results": {"notes": ["The plasma frequency is 6.69 eV in the ab plane and 5.96 along c, with a root mean square of 6.45.", "The resistivity times λ is 6.51 × 10⁻¹⁶ Ω m² in the ab plane and 7.41 along c, with a harmonic mean of 6.79.", "The mean plasma frequency is 5.88 eV for the majority spin and 2.66 eV for the minority spin, which add in squares. In these sums the two spins have 0.13 and 1.16 states per eV and atom, with root-mean-square velocities of 10.3 and 1.57 × 10⁵ m/s. With one relaxation time, the current's spin polarisation is 66%, in favour of the majority spin.", "The remaining notes are on the crystal's structure and ground state.", "Another structure of this formula, one built by analogy with a form of CoPt₃, in space group R-3m, lies 21 meV per atom below the crystal."]}, "run_times": {"this_property": ["r²SCAN single point with band energies, 6 runs (8 atoms, 1,200 k-points, spin-polarised): from 10 s (bands at 98 k-points) to 29 s (bands at 240 k-points) on 16 vCPUs, summing to 1.9 min.", "BoltzTraP2, band interpolation and Boltzmann transport, 3 runs (8 atoms): from 44 s (18 bands, 98 irreducible k-points) to 51 s (20 bands, 480 irreducible k-points) on 4 vCPUs (Intel Xeon), summing to 2.4 min.", "Together these used 40 vCPU-minutes."]}}